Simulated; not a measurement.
{"formula": "VPt3", "space_group": "I4/mmm", "property": "relaxed structure and ground state", "method": {"name": "B3LYP", "program": "dft", "in_general": "The crystal is relaxed with density functional theory in a plane-wave PAW code, using B3LYP, a hybrid functional that was fitted to molecules, with a fifth of exact exchange, with spin. DFT starts from a learned potential's guess (PET-MAD or PET-OMat) where that lies near the starting structure, and from the starting structure too where the guess goes far. A few collinear magnetic orders are tried wherever a moment survives, and the relaxation keeps the starting symmetry unless such an order lowers it. All this is at 0 K, for perfectly ordered crystals, without zero-point energy, spin–orbit coupling, a Hubbard U or long-range dispersion forces. Here r²SCAN relaxes each crystal first and searches its magnetic orders. B3LYP then relaxes it again on a coarser k-mesh, and its energy is corrected to the usual mesh by the change that r²SCAN shows between the two. In HSE06, where we tested it, that leaves an error of about 2 meV per atom in an insulator, and up to 20 in a metal. Where both functionals give a crystal no moments and a gap of over 0.15 eV, and r²SCAN shows that the coarser mesh displaces its structure, that is corrected in the same way."}, "notes": ["B3LYP began from r²SCAN's result, and ran on a coarser k-mesh. Its energy is corrected to the usual mesh by the change that r²SCAN shows between the two, which in a metal leaves it uncertain by 5 to 20 meV per atom."], "caution": "Some of these results are doubtful; see the notes after them.", "structure": {"cell": {"a": 3.953, "c": 8.021}, "sites": [["V", "2a", 0, 0, 0], ["Pt", "2b", 0, 0, 0.5], ["Pt", "4d", 0, 0.5, 0.25]], "relaxed_in": "B3LYP", "starting_structure": "a measured one from the Crystallography Open Database", "before_relaxation": {"space_group": "I4/mmm", "cell": {"a": 3.861, "c": 7.824}, "sites": [["V", "2a", 0, 0, 0], ["Pt", "2b", 0, 0, 0.5], ["Pt", "4d", 0, 0.5, 0.25]]}}, "values": {"volume_Å3_per_atom": 15.67, "density_g_per_cm3": 16.85, "band_gap_eV": 0.0, "magnetic_order": "ferromagnetic", "net_spin_moment_μB_per_formula_unit": 1.33, "largest_atomic_spin_moment_μB": 1.9}, "measured": ["Measured at an unlisted temperature: a = 3.861 Å and c = 7.824 Å (Dwight et al., Acta Crystallographica 14, 75, 1961; COD 2311011). The relaxed volume is 7.5% larger."], "notes_on_the_results": {"notes": ["Relaxed VPt₃: space group I4/mmm, 4 atoms in the primitive cell, 15.67 Å³ per atom, 16.85 g/cm³", "Neighbours: V has 12 Pt (4 at 2.80 and 8 at 2.82 Å) [cuboctahedron]. Pt1 has 4 V at 2.80 Å and 8 Pt at 2.82 Å [cuboctahedron]. Pt2 has 8 Pt (4 at 2.80 and 4 at 2.82 Å) and 4 V at 2.82 Å [cuboctahedron]. The shortest V–V distance is 3.95 Å.", "Formation energy: −0.568 eV per atom, from bcc V (space group Im-3m) and fcc Pt (space group Fm-3m, ferromagnetic in the lowest state that our search found in B3LYP, unlike the real metal).", "Magnetism: ferromagnetic, with a net moment of 1.33 μB per formula unit (μ₀M = 0.247 T). The moments within atomic spheres, whose radii are about 0.4 of each atom's shortest bond and so grow with it, are V 1.90, Pt1 −0.24, Pt2 −0.27 μB. The opposed moments on Pt are too small to count in the order's name, and over 0.5 μB they would make it ferrimagnetic. r²SCAN searched the magnetic orders from five collinear starts, and its best with opposed spins was then relaxed in B3LYP too. In B3LYP that lies 43 meV per V above parallel spins, give or take 80 on these k-meshes, which is too little to rank them. In r²SCAN itself, the best order with opposed spins lies 21 meV per V below parallel spins.", "The d or f electrons can settle in several states. Started with a U on them, they end 8 meV per atom lower than from the usual start, before B3LYP moves any atom, and that state is given. The U itself isn't in the result. In a metal so small a difference may come from the coarse k-mesh, so the other state may be the lower. In a magnetic alloy or element, B3LYP has several states of the d orbitals, and one of lower symmetry may lie below this one. In our tests in HSE06 one did in four of eight such metals, by 0.04 to 0.21 eV per atom. Opposed spins can themselves lower the symmetry and reach such a state, so the difference between the two orders may be off by as much.", "r²SCAN had relaxed the crystal to 14.74 Å³ per atom.", "Band gap (B3LYP): none, so it is a metal."], "on_the_method": {"caveats": ["The U itself isn't in the result. In a metal so small a difference may come from the coarse k-mesh, so the other state may be the lower. In a magnetic alloy or element, B3LYP has several states of the d orbitals, and one of lower symmetry may lie below this one. In our tests in HSE06 one did in four of eight such metals, by 0.04 to 0.21 eV per atom. Opposed spins can themselves lower the symmetry and reach such a state, so the difference between the two orders may be off by as much."]}}, "run_times": {"this_calculation": ["The learned potential PET-OMat, first guess at the structure, which DFT may not use (4 atoms): 9 s on 4 vCPUs (Intel Xeon).", "r²SCAN single point, 9 runs: from 3 s (4 atoms, 147 k-points, spin-polarised) to 26 s (8 atoms, 216 k-points, spin-polarised) on 4 vCPUs, summing to 1.7 min.", "r²SCAN single point, 2 runs (8 atoms, spin-polarised): 11 s (720 k-points) and 20 s (1,728 k-points) on 16 vCPUs (AMD EPYC).", "r²SCAN relaxation (4 atoms, 600 k-points, spin-polarised, 4 steps): 6 s on 4 vCPUs (AMD EPYC).", "r²SCAN relaxation, 2 runs (spin-polarised, 4 steps): 9 s (4 atoms, 3,456 k-points) and 23 s (8 atoms, 1,728 k-points) on 16 vCPUs (AMD EPYC).", "r²SCAN relaxation, 2 runs (8 atoms, spin-polarised): 90 s (375 k-points, 5 steps) and 2.2 min (810 k-points, 4 steps) on 16 vCPUs.", "r²SCAN single point (8 atoms, 810 k-points, spin-polarised): 89 s on 16 vCPUs (Intel Xeon).", "B3LYP single point, 4 runs (spin-polarised): from 3.1 min (4 atoms, 432 k-points) to 24 min (8 atoms, 216 k-points) on 16 vCPUs, summing to 43 min.", "B3LYP single point, with its SCF unconverged (8 atoms, 216 k-points, spin-polarised): 72 s on 16 vCPUs (AMD EPYC).", "B3LYP relaxation, 2 runs (spin-polarised): 12 min (4 atoms, 432 k-points, 7 steps) and 16 min (8 atoms, 216 k-points, 6 steps) on 16 vCPUs (AMD EPYC).", "Together these used 21 vCPU-hours."]}}